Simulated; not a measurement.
{"formula": "FeCoGaAl", "space_group": "I-4m2", "property": "relaxed structure and formation energy", "method": {"name": "r²SCAN", "program": "dft", "known_error": "On magnetic metals in our tests, it missed measured formation enthalpies by 0.08 eV per atom and volumes by 2% on average. Its competing phases and elements may have used any of our builds. Put on one zero, their energies agreed within 0.13 meV per atom in nine of ten, but about one magnetic run in fifty ended in another state."}, "notes": ["A learned potential took the relaxation's first steps, and DFT finished it. No distortion of lower symmetry was looked for, except any that an order of spins or orbitals brings, so the crystal may be unstable against one.", "The hull is built from a list of measured and predicted phases of these elements, in the same method. Most of those were relaxed by a learned potential and then loosely by DFT, which in a few left the potential's cell as it was.", "In our tests the cohesive energies of 22 transition metals missed by 0.4 eV per atom on average, and a compound carries its elements' errors in proportion.", "The states at the Fermi level are averaged over about 0.1 eV.", "Our list of phases has no other structure of this formula, so none was compared.", "r²SCAN puts the magnetic metals Cr, Fe and Co too low in energy beside many of their compounds, so one that has been made can seem unstable, most of all where that element is among its competing phases. In our tests, the formation energies of CoSb, Co₂P, Zr₂Co, HfCo₂, FeGe, FeSi and Cr₃Si lay about 0.1 to 0.2 eV per atom above measured ones, but those of Pt's alloys with Cr or Fe (CrPt₃, FePt, FePt₃ and Fe₃Pt) lay about as far below.", "r²SCAN can give a metal moments that are too large, or that the real one lacks, and can choose the wrong order."], "caution": "Some of these results are doubtful; see the notes after them.", "structure": {"cell": {"a": 3.903, "c": 6.315}, "sites": [["Fe", "2a", 0, 0, 0], ["Co", "2b", 0, 0, 0.5], ["Ga", "2c", 0, 0.5, 0.25], ["Al", "2d", 0, 0.5, 0.75]], "relaxed_in": "r²SCAN", "before_relaxation": {"source": "a calculated one from the Alexandria database", "space_group": "F-43m", "cell": {"a": 5.737}, "sites": [["Fe", "4a", 0, 0, 0], ["Co", "4b", 0.5, 0.5, 0.5], ["Ga", "4c", 0.25, 0.25, 0.25], ["Al", "4d", 0.75, 0.75, 0.75]]}}, "values": {"formation_energy_eV_per_atom": -0.226, "energy_above_hull_meV_per_atom": 101, "cohesive_energy_eV_per_atom": 4.18, "band_gap_eV": 0.0, "states_at_fermi_level_per_eV_per_atom": 0.25, "unenhanced_sommerfeld_coefficient_mJ_per_K2_per_mol_of_atoms": 0.58, "density_g_per_cm3": 7.3, "volume_Å3_per_atom": 12.02, "magnetic_order": "antiferromagnetic", "kind_of_order_is_decided_in_this_method": true, "net_moment_μB_per_formula_unit": 0.0, "dimensions_of_bonding": 3, "is_polar": false, "nearest_neighbours_Å": {"Co–Ga": 2.51, "Fe–Al": 2.51, "Fe–Ga": 2.51}, "neighbours": {"Fe": "4 Ga at 2.51 Å, 4 Al at 2.51 Å and 4 Co at 2.76 Å", "Co": "4 Ga at 2.51 Å, 4 Al at 2.51 Å and 4 Fe at 2.76 Å", "Ga": "4 Fe at 2.51 Å, 4 Co at 2.51 Å and 4 Al at 2.76 Å", "Al": "4 Fe at 2.51 Å, 4 Co at 2.51 Å and 4 Ga at 2.76 Å"}, "shortest_distances_of_other_pairs_Å": {"Fe–Fe": 3.9, "Co–Co": 3.9, "Ga–Ga": 3.9, "Al–Al": 3.9}, "lowest_mixture_of_other_formulas": [{"formula": "CoAl", "space_group": "Pm-3m", "share_of_atoms": 0.5, "formation_energy_eV_per_atom": -0.537, "structure_is_from": "the Materials Project"}, {"formula": "Fe3Ga4", "space_group": "C2/m", "share_of_atoms": 0.389, "formation_energy_eV_per_atom": -0.113, "structure_is_from": "the Materials Project"}, {"formula": "Fe3Ga", "space_group": "Pm-3m", "share_of_atoms": 0.111, "formation_energy_eV_per_atom": -0.126, "structure_is_from": "the Materials Project"}], "energy_above_that_mixture_meV_per_atom": 101}, "notes_on_the_results": {"notes": ["The crystal's relaxation began in space group F-43m with 4 atoms in the primitive cell, and didn't keep that symmetry.", "The formation energy is relative to ferromagnetic bcc Fe, ferromagnetic fcc Co (lower in r²SCAN than its usual form), α-Ga and fcc Al.", "Against the structure on which the magnetic orders were first compared, the lowest one's relaxation strains the crystal by up to 9.7%.", "Its electrons could fill whole bands, but these overlap the next by at least 0.98 eV."]}, "run_times": {"relaxation_and_ground_state": ["The learned potential PET-OMat, first guess at the structure, which DFT may not use (4 atoms): 8 s on 4 vCPUs (AMD EPYC).", "r²SCAN single point, 4 runs (spin-polarised): from 8 s (4 atoms, 9×9×9 k-mesh, light settings) to 42 s (8 atoms, 512 k-points, light settings) on 4 vCPUs, summing to 85 s.", "r²SCAN relaxation (4 atoms, 9×9×9 k-mesh, spin-polarised, 5 steps): 11 s on 4 vCPUs (Intel Xeon).", "r²SCAN relaxation, 5 runs (spin-polarised): from 8 s (8 atoms, 384 k-points, 4 steps) to 16 s (4 atoms, 16×16×16 k-mesh, 5 steps) on 16 vCPUs (Intel Xeon), summing to 60 s.", "r²SCAN single point, 16 runs: from 6 s (4 atoms, 1,024 k-points, light settings) to 74 s (16 atoms, 256 k-points, spin-polarised, light settings) on 4 vCPUs, summing to 6.8 min.", "r²SCAN single point (16 atoms, 256 k-points, spin-polarised, light settings): 30 s on 16 vCPUs (Intel Xeon).", "r²SCAN single point with band energies (8 atoms, 968 k-points, bands at 209 k-points, spin-polarised): 24 s on 16 vCPUs (Intel Xeon).", "Together these used 65 vCPU-minutes."]}}